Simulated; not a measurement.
{"fragment": "MoO(OH)I2", "formula": "MoHO2I2", "face": "Mo(111)", "about": "Part of a network of reactions for the thermal atomic layer deposition of Mo on itself. The slab was cut from the crystal at rev-vdW-DF2's lattice (a = 3.149 Å), and is 9.7 Å thick, with its lowest 50% of atoms held. In rev-vdW-DF2 its surface energy is 8% above that of the lowest face that was tried, (110). In rev-vdW-DF2's tests of this slab with Cl, CO and an adatom, a finer k-mesh than the energies' moved an energy of adsorption by up to 0.03 eV (1.5%), a wider cell (where the site was the same) by 0.010 eV (0.6%), and more held layers by 0.06 eV (3.7%), where the percentages are of those energies' mean size.", "method": "Plane-wave PAW DFT. rev-vdW-DF2 made the structures and vibrations, from starts that learned potentials proposed, and r²SCAN+rVV10, optB88-vdW and RPBE are single points on those structures. optB88-vdW is close kin to rev-vdW-DF2, so their agreement shows little, and RPBE has no dispersion, so it binds large fragments too weakly. A star marks what is adsorbed. Each fragment is alone in its cell on a clean face, where a film that grows is crowded and rough. Energies are electronic, with no zero-point energy unless they say so. The slab is Mo84, with its lowest 42 atoms held, in a cell of 1.20 nm² by 25 Å, with a dipole correction. Its k-mesh is 2×2 shifted for structures and 3×3 shifted for energies, which are extrapolated from a Gaussian smearing of 0.2 eV. Each energy had a search for lower electronic states. rev-vdW-DF2's also tested for a magnet, and the other methods have spin only where it found one. Free molecules and solids were relaxed in rev-vdW-DF2 too, in cells and meshes of their own, and each method has one cutoff for them and the slab. Atoms count as bonded within 1.22 times the sum of their covalent radii plus 0.1 Å, and hollows of different stacking aren't told apart. Wavenumbers are with the slab held still, so by the reduced mass the stretch of a bond to one of its atoms is too low, by up to about half where that atom is much the lighter.", "search": "The learned potential PET-MAD relaxed 112 starts, which were made by docking it at random sites. It then tried 96 changes to the lowest. Another learned potential relaxed 144 more starts. DFT relaxed 3 of the proposed structures.", "known_errors": ["Against 9 binding energies of H, O and small molecules on Ru, Rh and Ir, derived from measurements, the mean absolute error was 0.33 eV (29% of the mean size) in rev-vdW-DF2, 0.49 (43%) in r²SCAN+rVV10, 0.33 (29%) in optB88-vdW and 0.29 (25%) in RPBE. In rev-vdW-DF2, all of them were too strong. RPBE's error is mostly that of NH₃ and two alkanes, which it binds too weakly or not at all. In rev-vdW-DF2, 7 differences between them of over 0.2 eV (0.61 on average) were 25% off, and 100% had the right sign. So rev-vdW-DF2 missed our pass mark (0.2 eV and 25%, with differences under 50% off and 85% right in sign). Trends between faces are barely tested. No measured case had a halogen, a precursor or a large ligand, or was on Mo or a compound.", "In all 26 whole reactions that were checked against tabulated enthalpies (of metal halides, carbonyls and RuO₄), all four methods put the way from the gaseous precursor to the film too far uphill, by a mean 1.6 to 1.9 eV a molecule (47% to 57% of the mean size). Their spread doesn't show this error, and how it's shared among the steps is unknown.", "A random 75 early fragments were searched again, about three times as hard and from another seed. In rev-vdW-DF2 that found a state over 0.1 eV lower (3% of a mean formation energy) in 6 of them, by at most 0.8 eV. The larger ones among them had had about 50 to 65 starts on PET-MAD, where later ones have 112."], "first_starts_that_became_something_else_on_PET-MAD": {"MoO(OH)* + 2 I*": 58, "MoO(OH)I* + I*": 44, "MoOI* + OH* + I*": 2, "MoOI2* + OH*": 2}, "formation_energy_eV": {"reaction": "Mo(solid) + 2 HI(g) + 2 H2O(g) → MoO(OH)I2* + 2.5 H2(g)", "rev-vdW-DF2": -7.78, "r²SCAN+rVV10": -8.46, "optB88-vdW": -7.93, "RPBE": -5.9, "range": "2.56 eV, 34% of their mean size (0.68 eV without RPBE)", "signs": "agree"}, "in_rev-vdW-DF2": {"bonded": "Mo to 7 Mo; I to 3 Mo (×2); O to 1 Mo; O to 2 Mo", "bonds_to_the_slab_Å": {"Mo1–Mo(s)": [2.53, 2.71, 2.8, 2.93, 2.98, 3.02, 3.21], "I2–Mo(s)": [2.85, 2.86, 3.2], "I3–Mo(s)": [2.82, 2.97, 3.1], "O4–Mo(s)": [2.06], "O6–Mo(s)": [2.01, 2.14]}, "own_bonds_Å": {"Mo1–I2": 3.0, "Mo1–I3": 3.26, "Mo1–O4": 2.18, "O4–H5": 0.98, "Mo1–O6": 2.02}, "bader_charge_e": -1.75, "bader_charges_e": {"Mo1": 0.73, "I2": -0.39, "I3": -0.43, "O4": -1.13, "H5": 0.56, "O6": -1.08}, "work_function_eV": {"clean": 4.27, "with_it": 4.15}, "d_band_centre_of_the_bonded_atoms_when_clean_eV": -0.15, "largest_move_of_a_slab_atom_Å": 0.23, "wavenumbers_cm-1": "22 49 55 73 112 112 125 129 184 193 297 305 451 453 484 590 691 3599", "poses_and_their_eV_above_it_on_the_structures_mesh": [["Mo to 7 Mo; I to 3 Mo (×2); O to 1 Mo; O to 2 Mo", 0.0], ["Mo to 7 Mo; I to 1 Mo; I to 3 Mo; O to 2 Mo (×2)", 0.93], ["Mo to 7 Mo; I to 1 Mo (×2); O to 1 Mo; O to 2 Mo", 1.17]], "structure_Å": "Mo1 0.00 0.00 1.01; I2 -2.78 -0.41 2.05; I3 0.50 -3.04 2.08; O4 -0.41 1.84 2.09; H5 0.42 2.19 2.48; O6 1.86 0.75 1.25; Mo(s) 0.09 -0.12 -1.52; Mo(s) 0.95 -2.57 -0.66; Mo(s) 1.79 1.82 -0.59; Mo(s) -2.43 0.37 -0.68; Mo(s) -1.58 -2.16 0.15; Mo(s) 2.70 -0.64 0.07; Mo(s) -0.80 2.45 0.16; Mo(s) -4.93 0.83 0.04; Mo(s) 1.76 -5.02 0.06"}, "run_times": ["a search for a fragment's poses with the learned potential PET-MAD (90 atoms): 670 s on 16 vCPUs (AMD EPYC).", "relaxations with a learned potential, and not DFT (90 atoms): 26 s on one shared H100.", "rev-vdW-DF2 relaxation of a slab, 4 runs (84 to 90 atoms): 71 to 281 s each on 16 vCPUs (AMD EPYC, Intel Xeon).", "rev-vdW-DF2 single point on a slab, with a search for lower electronic states, 3 runs (84 to 90 atoms): 55 to 929 s each on 16 vCPUs (AMD EPYC, Intel Xeon).", "r²SCAN+rVV10 single point on a slab, with a search for lower electronic states, 2 runs (84 to 90 atoms): 183 to 199 s each on 16 vCPUs (AMD EPYC).", "optB88-vdW single point on a slab, with a search for lower electronic states, 2 runs (84 to 90 atoms): 81 to 268 s each on 16 vCPUs (Intel Xeon).", "RPBE single point on a slab, with a search for lower electronic states, 2 runs (84 to 90 atoms): 78 to 168 s each on 16 vCPUs (Intel Xeon).", "rev-vdW-DF2 force constants of an adsorbate by finite differences in the DFT code (90 atoms): 770 s on 16 vCPUs (AMD EPYC)."]}